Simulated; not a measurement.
{"formula": "C7H9AgF4O4S2", "space_group": "P-1", "property": "relaxed structure and formation energy", "method": {"name": "r²SCAN+rVV10", "program": "dft", "known_error": "On molecular and organic crystals with hydrogen in our tests, none with a Hubbard U, it put 14 formation energies 0.1 eV per atom below their measured enthalpies, and made volumes 5% too small, on average. Its competing phases and elements may have used any of our builds. Put on one zero, their energies agreed within 0.13 meV per atom in nine of ten, but about one magnetic run in fifty ended in another state."}, "notes": ["The hull is built from a list of measured and predicted phases of these elements, in the same method. Most of those were relaxed by a learned potential and then loosely by DFT, which in a few left the potential's cell as it was.", "In our tests the cohesive energies of 22 transition metals missed by 0.4 eV per atom on average, and a compound carries its elements' errors in proportion.", "The formation energy leaves out zero-point energy, which matters with so much hydrogen.", "The cohesive energy is relative to free atoms, and not to free molecules.", "An organic compound can lie far above the hull and still keep, since its bonds change only over high barriers.", "The groups are judged by their atoms' distances, and leave out bonds to metals.", "A label such as H1 counts that element's sites, in the structure's order.", "Our list of phases has no other structure of this formula, so none was compared.", "r²SCAN+rVV10 puts Cu's and Ag's filled d levels too high, so such a compound's gap is typically 0.6 to 1.1 eV too narrow, and can close."], "structure": {"cell": {"a": 6.565, "b": 8.11, "c": 10.845, "alpha": 88.03, "beta": 83.77, "gamma": 84.88}, "sites": [["Ag", "2i", 0.1863, 0.4655, 0.0636], ["H", "2i", 0.0152, 0.1515, 0.3966], ["H", "2i", 0.0438, 0.3682, 0.3722], ["H", "2i", 0.0716, 0.6933, 0.3255], ["H", "2i", 0.0935, 0.8772, 0.0471], ["H", "2i", 0.2594, 0.2205, 0.3408], ["H", "2i", 0.2659, 0.6048, 0.7482], ["H", "2i", 0.3036, 0.8196, 0.745], ["H", "2i", 0.302, 0.981, 0.9671], ["H", "2i", 0.3376, 0.865, 0.1064], ["C", "2i", 0.0939, 0.2442, 0.3394], ["C", "2i", 0.2231, 0.2593, 0.7887], ["C", "2i", 0.2324, 0.7197, 0.7983], ["C", "2i", 0.259, 0.8726, 0.0228], ["C", "2i", 0.3439, 0.1738, 0.6731], ["C", "2i", 0.358, 0.6445, 0.3486], ["C", "2i", 0.4667, 0.2935, 0.5864], ["O", "2i", 0.0561, 0.3407, 0.7689], ["O", "2i", 0.1811, 0.7221, 0.3831], ["O", "2i", 0.303, 0.2424, 0.8862], ["O", "2i", 0.3991, 0.539, 0.2707], ["S", "2i", 0.0431, 0.2275, 0.1802], ["S", "2i", 0.3502, 0.6866, 0.9402], ["F", "2i", 0.2132, 0.104, 0.6056], ["F", "2i", 0.3338, 0.4236, 0.5565], ["F", "2i", 0.4615, 0.7849, 0.5195], ["F", "2i", 0.482, 0.0504, 0.7083]], "relaxed_in": "r²SCAN+rVV10", "before_relaxation": {"source": "a measured one from the Crystallography Open Database", "space_group": "P-1", "cell": {"a": 6.751, "b": 8.305, "c": 10.892, "alpha": 87.79, "beta": 83.85, "gamma": 83.47}, "sites": [["Ag", "2i", 0.1836, 0.4781, 0.0731], ["H", "2i", 0.0295, 0.1505, 0.3787], ["H", "2i", 0.0513, 0.3366, 0.3687], ["H", "2i", 0.1152, 0.7285, 0.3214], ["H", "2i", 0.1296, 0.8844, 0.0381], ["H", "2i", 0.2388, 0.2103, 0.3365], ["H", "2i", 0.2554, 0.6114, 0.7544], ["H", "2i", 0.2853, 0.796, 0.7497], ["H", "2i", 0.2998, 0.9624, 0.9552], ["H", "2i", 0.3425, 0.8821, 0.0837], ["C", "2i", 0.0968, 0.2333, 0.3331], ["C", "2i", 0.2212, 0.2627, 0.7902], ["C", "2i", 0.2278, 0.7107, 0.8002], ["C", "2i", 0.271, 0.8756, 0.0128], ["C", "2i", 0.3384, 0.1758, 0.6762], ["C", "2i", 0.3617, 0.6561, 0.3428], ["C", "2i", 0.4652, 0.2878, 0.5933], ["O", "2i", 0.0451, 0.3216, 0.7769], ["O", "2i", 0.1995, 0.7524, 0.3644], ["O", "2i", 0.3154, 0.2702, 0.8791], ["O", "2i", 0.3886, 0.5378, 0.2804], ["S", "2i", 0.042, 0.2377, 0.1737], ["S", "2i", 0.3479, 0.684, 0.9402], ["F", "2i", 0.2122, 0.1144, 0.6061], ["F", "2i", 0.3381, 0.4206, 0.5643], ["F", "2i", 0.4648, 0.7868, 0.5123], ["F", "2i", 0.4658, 0.048, 0.7138]]}}, "values": {"formation_energy_eV_per_atom": -0.701, "energy_above_hull_meV_per_atom": 245, "cohesive_energy_eV_per_atom": 4.38, "band_gap_eV": 3.22, "gap_is_direct": false, "least_direct_gap_eV": 3.25, "density_g_per_cm3": 2.35, "volume_Å3_per_atom": 10.58, "magnetic_order": "none", "covalent_groups_of_non_metals_per_formula_unit": {"C3H8S2": 1, "C4HF4O4": 1}, "dimensions_of_bonding": 0, "is_polar": false, "nearest_neighbours_Å": {"H–O": 1.05, "H–C": 1.09, "C–O": 1.22, "C–F": 1.35, "C–S": 1.8, "Ag–S": 2.46}, "neighbours": {"Ag": "3 S (1 at 2.46, 1 at 2.47 and 1 at 3.18 Å), 3 O (1 at 2.69, 1 at 2.73 and 1 at 2.88 Å) and 1 Ag at 2.94 Å", "H1, H2, H4, H5, H6, H7, H8 and H9": "1 C at 1.09 Å", "H3": "1 O at 1.05 Å, facing 1 O at 1.44 Å (O–H···O 171°)", "C1 and C4": "3 H at 1.09 Å and 1 S at 1.80 to 1.81 Å", "C2 and C6": "2 O at 1.22 to 1.29 Å (128° apart) and 1 C at 1.54 to 1.56 Å", "C3": "2 H at 1.09 Å (110° apart) and 2 S at 1.80 and 1.81 Å (S–C–S 114°)", "C5 and C7": "2 F at 1.35 to 1.36 Å (107 to 108° apart) and 2 C at 1.54 to 1.56 Å", "O1, O3 and O4": "1 C at 1.22 to 1.26 Å and 1 Ag at 2.69 to 2.88 Å (C–O–Ag 118 to 130°)", "O2": "1 H at 1.05 Å and 1 C at 1.29 Å", "S1": "2 C at 1.81 Å (98° apart) and 1 Ag at 2.47 Å", "S2": "2 C at 1.80 Å (102° apart) and 2 Ag at 2.46 and 3.18 Å", "F1, F2, F3 and F4": "1 C at 1.35 to 1.36 Å"}, "shortest_distances_of_other_pairs_Å": {"Ag–C": 3.39}, "lowest_mixture_of_other_formulas": [{"formula": "(H3O)(HF)F", "space_group": "P2_1/c", "share_of_atoms": 0.389, "formation_energy_eV_per_atom": -1.46, "structure_is_from": "the Materials Project"}, {"formula": "C", "share_of_atoms": 0.232}, {"formula": "(H3O)F", "space_group": "Pnma", "share_of_atoms": 0.185, "formation_energy_eV_per_atom": -1.363, "structure_is_from": "the Materials Project"}, {"formula": "AgS2", "space_group": "Pa-3", "share_of_atoms": 0.111, "formation_energy_eV_per_atom": -0.093, "structure_is_by_analogy": true}, {"formula": "CO2", "space_group": "Pa-3", "share_of_atoms": 0.083, "formation_energy_eV_per_atom": -1.384, "structure_is_from": "the Materials Project"}], "energy_above_that_mixture_meV_per_atom": 245}, "measured": ["The calculation began from the structure of COD 4508739 (Awaleh et al., Crystal Growth & Design, 2006, doi:10.1021/cg060148f)."], "notes_on_the_results": {"notes": ["DFT reaches this structure both by itself and after a learned potential has taken the relaxation's first steps. No distortion of lower symmetry was looked for, except any that an order of spins or orbitals brings, so the crystal may be unstable against one.", "Its volume ends 5% smaller than in the measured structure from which it began. The calculation leaves out thermal and zero-point expansion.", "Through its 3 O and 3 S, Ag shares an edge with 1 Ag. That count leaves out C and F.", "The strongest bonds, judged by their lengths, form separate Ag₂H₁₈C₁₄O₈S₄F₈ groups, and the shortest contact between those is H–O at 1.44 Å. Between atoms other than H it is O–O at 2.48 Å.", "The formation energy is relative to fcc Ag, H₂ molecules, graphite, O₂ molecules, orthorhombic S₈ and F₂ molecules.", "The relaxed crystal is itself among the listed phases, one from the Materials Project, and the Materials Project or the COD lists a sample in its space group.", "No moments survive from a start with parallel spins.", "The band gap is indirect, from the zone-boundary point k = (0.5, 0.5, 0.5) to a point near k = (0.37, 0, −0.42). The least direct gap lies at the zone-boundary point k = (0.5, 0.5, 0.5). Here k is in the reciprocal axes of the conventional cell."]}, "run_times": {"relaxation_and_ground_state": ["The learned potential PET-MAD, first guess at the structure, which DFT may not use (54 atoms): 42 s on 4 vCPUs (AMD EPYC).", "r²SCAN+rVV10 single point, 2 runs (54 atoms, 18 k-points, spin-polarised): 14 to 15 s each on 16 vCPUs (AMD EPYC).", "r²SCAN+rVV10 relaxation, 3 runs (54 atoms): from 30 s (72 k-points, 2 steps) to 49 s (18 k-points, 18 steps) on 16 vCPUs (AMD EPYC), summing to 1.9 min.", "r²SCAN+rVV10 single point with band energies, 3 runs (54 atoms, 18 k-points): from 14 s (bands at 15 k-points) to 35 s (bands at 67 k-points) on 16 vCPUs (AMD EPYC), summing to 77 s.", "Together these used 61 vCPU-minutes."]}}